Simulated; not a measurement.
{"formula": "SrS", "space_group": "Fm-3m", "property": "point defect", "of": {"defect": "interstitial H"}, "method": {"name": "r²SCAN+rVV10 supercell at one k-point, searched from several starting structures in PBEsol, corrected for its size, and set against HSE06's band edges", "program": "VASP 6.6.1, with our DFT code for the band edges and the permittivity, and pydefect 0.10.1 for the correction", "known_error": "Hydrogen's levels were 0.07 eV from measured ones on average in eight semiconductors, though in wide gaps it came out deep where a shallow state is also seen; formation energies were 0.5 eV off for Schottky and Frenkel pairs, nearly all in halides, and a like calculation of neutral oxygen vacancies was 0.8 eV off."}, "notes": ["Charges from +1 to −1 were calculated, in a supercell of 54 atoms whose images lie 12.8 Å apart. There, at one mean-value k-point, away from Γ, VASP relaxed nine defect structures with PBEsol, and then, with r²SCAN+rVV10, the best at each charge that the defect held. A relaxation stops, often at its first step in the second functional, once it is predicted to gain under 4 meV more in the first or 8 meV in the second, and that gain is counted. One that runs out of steps may have up to 50 meV left. The size correction (after Kumagai and Oba) uses a static permittivity of 10.2.", "H₂ is taken as no richer than at 1000 K and 1 bar, and all else is at 0 K. Steam and hydrogen's other gaseous compounds are counted only as solids at 0 K, so in a crystal that hydrogen reduces easily the true formation energy is higher.", "The remaining notes are on the crystal's structure and ground state.", "The gap in r²SCAN+rVV10 is typically 20 to 30% too narrow, by our tests."], "caution": "Some of these results are doubtful; see the notes after them.", "values": {"host_band_gap_eV": 3.45, "stable_charges": [1, -1], "transition_levels": [{"charges": "+1/-1", "above_valence_band_eV": 2.17, "below_conduction_band_eV": 1.28}], "formation_energy_with_fermi_level_at_valence_band_top_eV": {"+1": 0.02, "0": 2.64, "-1": 4.36}, "formation_energy_with_fermi_level_in_mid_gap_eV": 1.74, "growth_for_these_energies": {"favours_the_defect": "most", "chemical_potentials_from_elements_at_0_K_eV": {"H": -0.71}, "in_equilibrium_with": ["H₂ gas at 1000 K and 1 bar"]}, "capture_of_a_carrier": {"charge_before": 0, "captures": "electron", "zero_phonon_line_eV": 1.73, "relaxation_energy_eV": 0.85, "mean_phonon_energy_meV": 25, "huang_rhys_factor": 34.2, "classical_barrier_to_nonradiative_capture_eV": 0.23, "emission_peak_if_radiative_eV": 0.88, "emission_width_at_300_K_eV": 0.51}}, "structure": {"cell": {"a": 6.016}, "sites": [["Sr", "4a", 0, 0, 0], ["S", "4b", 0.5, 0.5, 0.5]], "relaxed_in": "r²SCAN+rVV10", "starting_structure": "a measured one from the Crystallography Open Database"}, "ground_state": {"method": "r²SCAN+rVV10", "program": "our DFT code", "energy_above_hull_meV_per_atom": 0, "magnetic_order": "none"}, "notes_on_the_results": {"notes": ["Aligned by the mean electrostatic potential, HSE06's valence-band top lies 0.40 eV below r²SCAN+rVV10's, and its conduction-band bottom 0.22 eV above r²SCAN+rVV10's, whose gap is 2.82 eV with the supercell's settings. Unless it is said below, a deep level stays put while those edges move, so its depth changes by that edge's shift.", "The level (+1/−1) takes more than one electron at once (negative U), and there the charge 0 lies 0.46 eV higher.", "At a charge of +1, it has 1 S at 1.36 Å. At a charge of −1, it has 4 Sr at 2.42 Å and 4 S at 2.80 Å.", "At a charge of 0 the defect can capture an electron from the conduction-band bottom, which frees 1.73 eV. The atoms then move, by 3.3 amu^½ Å in mass-weighted distance, and give 0.85 eV to phonons, so the emission peaks at 0.88 eV. Of that relaxation, 0.21 eV is the correction for the cell's size, mostly for the ions' polarisation beyond it. The motion and its forces are only those within the cell. By the forces that set off that motion, the phonons' mean energy is 25 meV, and so the Huang–Rhys factor is 34. That makes the band 0.34 eV wide at half its height in the cold, and 0.51 eV at 300 K. The two states' parabolas cross 0.23 eV up, which is the classical barrier to capture without light. Any error in HSE06's gap passes into these energies. This capture is at the level (0/−1), 1.71 eV above the valence-band top and 1.73 eV below the conduction-band bottom. That isn't among the levels above, since the state at a charge of 0 misses being stable by 0.46 eV where it comes nearest. In that state, with one unpaired electron and 45% of the atoms' spin on one H, it has 4 Sr at 2.57 Å and 4 S at 2.66 Å. Stiff modes rule the phonons' mean energy, so the Huang–Rhys factor is a lower bound. In our tests in GaN, this method's emission peaks were 0.15 to 0.9 eV too low.", "Only the nearest neighbours are listed, so longer bonds may be left out. HSE06 often makes so wide a gap too narrow, by a few tenths of an eV or, in the widest, by over 2 eV, so levels may lie further from one edge or both than is given, and one just inside the true gap may be missed. The edges' error also passes into the formation energies of charged states, and of those with a shallow or localised carrier."]}, "run_times": {"this_property": ["Our DFT code, r²SCAN single point, 2 runs (2 atoms): 4 s (9×9×9 k-mesh) and 6 s (6×6×6 k-mesh) on 4 vCPUs (AMD EPYC).", "Our DFT code, r²SCAN single point with band energies, 3 runs (2 atoms): from 4 s (6×6×6 k-mesh, bands at 46 k-points) to 4 s (7×7×7 k-mesh, bands at 4 k-points) on 4 vCPUs (AMD EPYC), summing to 12 s.", "Our DFT code, HSE06 single point (2 atoms, 6×6×6 k-mesh): 4 s on 16 vCPUs (AMD EPYC).", "Our DFT code, r²SCAN DFPT Γ-point phonons, permittivity and Born charges with their ground state (2 atoms, 6×6×6 k-mesh, further k-points of its own for the field's response): 7 s on 4 vCPUs (AMD EPYC).", "pydefect, finite-size charge corrections, 11 runs: 2 to 3 s each on 4 vCPUs (AMD EPYC), summing to 28 s.", "Its runs, timed or not, include those on the perfect crystal, and any on an element, but not those behind its hull of competing phases."]}}